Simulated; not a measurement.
{"material": "amorphous SiO₂/largely crystalline HfO₂ with an oxide layer of 75% Pr and 25% Sc", "family": "dipole layers between amorphous silica and largely crystalline hafnia", "design": {"dopant": "Pr", "codopant": "Sc", "share": 25}, "added_cations_1e14_per_cm2": {"Pr": 5.44, "Sc": 1.81}, "method": "Learned potentials made this structure. NEP89 quenched the two films, and PET-MAD relaxed them, and then, with every mass set to 25 u, melted the middle of the stack at 5000 K, held it at 3200 K for 4.5 ps, cooled it to 1400 K in 9 ps and then to 100 K, and relaxed it. r²SCAN in our DFT code at 500 eV (PAW, Γ point, dipole correction) then relaxed it for up to 12 steps, towards 0.12 eV/Å. Atoms tagged 0 stayed where the potentials put them, and those tagged 2 moved as one body. The undoped stacks' and crystalline oxides' values were calculated beforehand in our DFT code, with the same PAW files. A threshold shift is the vacuum step of a blank, which is the same stack with a layer of HfO₂, less this stack's. The learned potential is poor for open 4f shells, so it melted La in place of Pr, and only the DFT relaxation tells the two apart. There Pr is trivalent, with its 4f electrons held in the core, so their levels are left out of the gap.", "check_against_measurements": "This method missed its check: for six elements, differences between mean shifts were 0.32 V off, where 0.25 was allowed and predicting no change gives 0.44. That supports a large change's direction, and not its size. The other quantities are unchecked. No measured shift was compared for Pr. Measured with Sc alone, in other stacks: −0.05 V for a whole film of its oxide, with fixed charge taken out (Adachi et al., ECS Transactions 11(4), 157, 2007).", "limits": "There is no silicon channel, gate metal or fixed charge, and the layer was put at the interface by hand. The potentials have no explicit long-range electrostatics. PET-MAD's energies favour large dipoles more than r²SCAN's do, so it probably exaggerates differences between layers. The slab's free faces can set its gap. The melt's height is fixed by an assumed volume for each oxide, which the added thickness mostly repeats.", "note": "This is one small glass. Its step scatters from glass to glass by 0.6 to 1.2 V, depending on the layer, so only the mean of many is a prediction. A state's shares are as our DFT code divides it among the atoms, and another division would give other shares.", "caution": "Some of these results are doubtful; see the notes after them.", "zero_of_the_shifts": "The blank only adds HfO₂ to HfO₂, which should shift nothing, yet its vacuum step lies 0.26 ± 0.05 V from that of the stack with no layer, for an unknown cause. So the zero of these shifts is unsure by about that much, and those from the blank were mostly more negative than the measured ones.", "threshold_shift_of_all_cells_V": {"mean": -0.651, "standard_error": 0.072, "cells": 128, "mean_from_the_stack_with_no_layer": -0.387}, "r2SCAN": {"vacuum_step_hafnia_less_silica_eV": -0.97, "slab_gap_eV": 3.748, "highest_filled_state_shares": {"O": 0.94, "Si": 0.03, "Hf": 0.01, "Pr": 0.02, "Sc": 0.0}, "lowest_empty_state_shares": {"O": 0.37, "Si": 0.01, "Hf": 0.02, "Pr": 0.55, "Sc": 0.05}, "threshold_shift_V": -0.614, "largest_force_left_eV_per_angstrom": 0.101, "dopants": {"Pr": {"effective_coordination_number": 5.02, "oxygen_bond_angstrom": 2.397, "share_of_its_oxygens_on_Si": 0.44, "share_of_its_oxygens_on_Hf": 0.52}, "Sc": {"effective_coordination_number": 5.18, "oxygen_bond_angstrom": 2.093, "share_of_its_oxygens_on_Si": 0.09, "share_of_its_oxygens_on_Hf": 0.91}}, "Si_O_Si_bridges": 44, "oxygens_on_one_Si": 8, "O_O_bonds": 0}, "structure_from_the_learned_potentials": {"cell_angstrom": [10.5, 10.5, 29.0], "elements": "O O Si O O O O Si O O O Si O O O Si O Si Si O O O O O O O Si O Si Si O O O Si O O Si O Si O Si O O O O Si O O Si O Si O O O O Si O O Si O O Si Si O O Si Si O Si Si O O O Hf O Hf O Hf Hf Hf Hf Hf O O O O O Hf O O O O O O O Hf O Hf O Hf O Hf O O Hf O Hf O Hf O O O Hf O O O O Hf O O O O O Hf O Hf Hf O O O Hf O Hf O O O O Hf O Hf O O O O Pr Pr O O O O Sc O O O O O Pr O Pr O O Pr Sc Pr", "tags": "01110110011110011111010011011001010100000110011000001100011110110000110111122212122222121112121122212221112212111122212212121121121111112222212111111111111111111111", "positions_angstrom": [[8.967, 6.445, 8.087], [10.038, 3.109, 11.781], [1.147, 2.952, 11.675], [4.991, 6.639, 9.73], [9.405, 0.626, 7.973], [9.368, 5.573, 12.598], [9.096, 4.893, 10.139], [9.169, 3.607, 6.218], [5.308, 5.463, 5.259], [3.676, 0.143, 14.647], [7.836, 8.935, 12.349], [6.727, 8.347, 11.254], [3.039, 7.323, 11.273], [7.286, 8.563, 7.851], [1.901, 3.538, 7.5], [0.363, 0.102, 11.692], [7.396, 0.491, 9.415], [2.035, 4.305, 8.906], [8.94, 0.009, 9.331], [2.893, 9.516, 9.64], [4.008, 9.13, 7.34], [3.608, 4.69, 9.024], [6.119, 5.39, 7.692], [0.86, 5.498, 8.76], [3.551, 9.665, 12.27], [7.814, 1.095, 12.593], [3.455, 10.267, 8.335], [5.736, 7.334, 11.99], [2.747, 8.914, 11.115], [6.698, 5.622, 6.14], [3.082, 10.198, 5.178], [9.78, 0.528, 10.59], [2.336, 0.606, 7.511], [8.35, 10.238, 13.219], [7.866, 4.524, 5.793], [1.389, 1.314, 11.864], [9.377, 0.523, 6.346], [7.292, 7.122, 5.784], [1.704, 3.716, 5.897], [3.676, 7.601, 5.044], [1.979, 0.696, 5.916], [1.117, 9.162, 11.398], [5.799, 9.54, 10.626], [3.804, 6.419, 7.224], [4.608, 0.813, 8.858], [3.609, 9.198, 13.867], [5.799, 1.736, 11.057], [8.884, 2.026, 5.894], [8.414, 7.812, 8.761], [9.402, 3.874, 7.803], [4.685, 5.792, 8.415], [0.396, 0.261, 5.769], [1.637, 3.371, 10.166], [2.147, 8.4, 14.151], [2.661, 4.949, 5.334], [9.754, 5.168, 8.708], [0.123, 4.007, 5.536], [3.953, 2.545, 16.184], [6.716, 2.278, 12.316], [4.363, 5.124, 12.071], [7.64, 7.538, 10.179], [7.172, 8.71, 6.217], [8.976, 4.325, 11.655], [5.844, 2.427, 13.654], [8.358, 9.813, 5.848], [4.127, 9.036, 5.723], [3.829, 6.07, 5.641], [2.122, 2.226, 5.34], [4.507, 6.486, 11.308], [5.858, 0.538, 9.962], [5.762, 9.239, 5.551], [9.458, 8.95, 9.198], [3.801, 4.454, 20.3], [7.122, 3.216, 18.337], [8.11, 10.12, 14.79], [3.791, 9.446, 22.421], [0.29, 5.564, 23.901], [2.038, 1.609, 23.524], [3.782, 8.439, 18.686], [7.287, 4.202, 22.431], [5.479, 5.729, 19.82], [2.04, 6.861, 23.529], [9.03, 5.612, 21.95], [7.292, 8.009, 23.956], [9.027, 0.361, 21.938], [0.289, 8.007, 23.952], [2.054, 9.833, 18.587], [0.289, 4.198, 22.426], [7.385, 1.753, 19.752], [3.635, 5.568, 15.329], [8.932, 9.634, 18.306], [5.542, 8.331, 22.14], [1.9, 1.976, 17.936], [2.038, 5.611, 21.946], [7.365, 6.937, 19.885], [9.069, 5.661, 16.434], [7.287, 2.756, 23.954], [7.289, 9.447, 22.421], [9.036, 3.085, 22.138], [9.068, 5.75, 19.833], [9.038, 8.331, 22.137], [0.288, 9.446, 22.423], [7.284, 0.314, 23.896], [0.338, 4.453, 20.146], [7.099, 8.448, 18.597], [0.214, 9.803, 20.317], [9.035, 1.611, 23.524], [5.537, 3.085, 22.14], [0.315, 8.458, 18.742], [5.54, 5.613, 21.948], [8.912, 4.394, 18.235], [3.781, 6.957, 20.117], [1.812, 0.871, 19.809], [5.424, 7.178, 18.258], [3.791, 0.312, 23.894], [2.041, 3.082, 22.135], [0.289, 2.755, 23.947], [8.941, 0.506, 19.867], [5.536, 0.362, 21.936], [3.79, 8.006, 23.952], [7.25, 4.455, 20.268], [2.039, 8.332, 22.137], [5.511, 9.755, 18.294], [5.541, 6.86, 23.534], [7.212, 9.732, 20.295], [3.745, 3.082, 18.117], [5.537, 1.607, 23.524], [9.75, 7.184, 15.108], [2.245, 4.586, 18.204], [0.281, 0.314, 23.894], [5.438, 0.625, 19.812], [9.392, 6.985, 18.008], [2.082, 5.78, 19.872], [0.472, 8.988, 16.692], [0.221, 6.999, 20.177], [3.636, 1.756, 19.819], [7.286, 5.565, 23.912], [9.038, 6.862, 23.533], [3.786, 2.754, 23.954], [3.789, 4.198, 22.428], [2.036, 0.359, 21.941], [10.453, 1.773, 19.481], [3.789, 5.564, 23.903], [1.965, 7.25, 18.387], [10.493, 7.412, 12.964], [5.921, 1.157, 15.792], [3.454, 8.516, 16.687], [7.644, 2.214, 16.754], [7.302, 5.22, 15.862], [0.252, 4.623, 16.366], [9.055, 8.917, 16.118], [5.452, 4.438, 18.214], [1.86, 3.734, 12.842], [3.939, 9.713, 20.326], [7.358, 8.141, 16.639], [4.933, 8.405, 14.251], [2.182, 0.045, 16.299], [5.461, 1.875, 18.164], [3.832, 3.777, 13.897], [10.008, 10.132, 13.031], [7.518, 3.637, 11.912], [5.564, 6.815, 15.73], [0.476, 3.537, 18.158], [1.903, 6.7, 16.06]]}, "structure_after_r2SCAN": {"cell_angstrom": [10.5, 10.5, 29.0], "elements": "O O Si O O O O Si O O O Si O O O Si O Si Si O O O O O O O Si O Si Si O O O Si O O Si O Si O Si O O O O Si O O Si O Si O O O O Si O O Si O O Si Si O O Si Si O Si Si O O O Hf O Hf O Hf Hf Hf Hf Hf O O O O O Hf O O O O O O O Hf O Hf O Hf O Hf O O Hf O Hf O Hf O O O Hf O O O O Hf O O O O O Hf O Hf Hf O O O Hf O Hf O O O O Hf O Hf O O O O Pr Pr O O O O Sc O O O O O Pr O Pr O O Pr Sc Pr", "tags": "01110110011110011111010011011001010100000110011000001100011110110000110111122212122222121112121122212221112212111122212212121121121111112222212111111111111111111111", "positions_angstrom": [[8.967, 6.445, 8.087], [10.016, 3.196, 11.825], [1.121, 2.996, 11.701], [4.965, 6.69, 9.704], [9.405, 0.626, 7.973], [9.316, 5.667, 12.595], [9.095, 4.928, 10.139], [9.169, 3.607, 6.218], [5.308, 5.463, 5.259], [3.478, 0.359, 14.603], [7.828, 9.012, 12.373], [6.706, 8.42, 11.268], [3.029, 7.425, 11.266], [7.286, 8.563, 7.851], [1.901, 3.538, 7.5], [0.292, 0.176, 11.675], [7.359, 0.517, 9.382], [2.035, 4.309, 8.912], [8.896, 0.023, 9.317], [2.823, 9.543, 9.616], [4.008, 9.13, 7.34], [3.612, 4.688, 9.015], [6.119, 5.39, 7.692], [0.86, 5.498, 8.76], [3.398, 9.831, 12.232], [7.701, 1.202, 12.438], [3.455, 10.267, 8.335], [5.716, 7.401, 11.988], [2.655, 8.99, 11.106], [6.698, 5.622, 6.14], [3.082, 10.198, 5.178], [9.717, 0.581, 10.568], [2.336, 0.606, 7.511], [8.243, 10.416, 13.172], [7.866, 4.524, 5.793], [1.336, 1.357, 11.843], [9.377, 0.523, 6.346], [7.292, 7.122, 5.784], [1.704, 3.716, 5.897], [3.676, 7.601, 5.044], [1.979, 0.696, 5.916], [1.008, 9.214, 11.377], [5.786, 9.639, 10.696], [3.804, 6.419, 7.224], [4.608, 0.813, 8.858], [3.413, 9.409, 13.84], [5.734, 1.876, 10.98], [8.884, 2.026, 5.894], [8.414, 7.812, 8.761], [9.402, 3.874, 7.803], [4.685, 5.792, 8.415], [0.396, 0.261, 5.769], [1.627, 3.422, 10.2], [1.944, 8.605, 14.098], [2.661, 4.949, 5.334], [9.754, 5.168, 8.708], [0.123, 4.007, 5.536], [3.744, 2.783, 16.096], [6.615, 2.415, 12.265], [4.316, 5.209, 12.01], [7.628, 7.604, 10.197], [7.172, 8.71, 6.217], [8.946, 4.405, 11.671], [5.74, 2.556, 13.614], [8.358, 9.813, 5.848], [4.127, 9.036, 5.723], [3.829, 6.07, 5.641], [2.122, 2.226, 5.34], [4.48, 6.585, 11.285], [5.837, 0.61, 9.97], [5.762, 9.239, 5.551], [9.445, 8.966, 9.196], [3.523, 4.893, 20.259], [6.844, 3.623, 18.252], [7.934, 10.435, 14.73], [3.495, 9.894, 22.36], [-0.007, 6.013, 23.84], [1.742, 2.058, 23.463], [3.493, 8.847, 18.644], [6.99, 4.65, 22.37], [5.195, 6.128, 19.762], [1.743, 7.31, 23.468], [8.733, 6.061, 21.888], [6.995, 8.458, 23.895], [8.731, 0.81, 21.877], [-0.007, 8.456, 23.891], [1.788, 10.227, 18.517], [-0.008, 4.647, 22.365], [7.134, 2.177, 19.681], [3.404, 5.851, 15.326], [8.671, 10.031, 18.258], [5.246, 8.78, 22.079], [1.633, 2.35, 17.82], [1.742, 6.06, 21.885], [7.109, 7.367, 19.83], [8.816, 5.996, 16.376], [6.99, 3.205, 23.893], [6.992, 9.896, 22.36], [8.739, 3.534, 22.076], [8.784, 6.178, 19.763], [8.742, 8.78, 22.076], [-0.008, 9.895, 22.362], [6.987, 0.763, 23.834], [0.06, 4.879, 20.083], [6.819, 8.88, 18.555], [-0.055, 10.227, 20.252], [8.738, 2.06, 23.462], [5.241, 3.534, 22.079], [0.048, 8.872, 18.677], [5.244, 6.062, 21.886], [8.644, 4.798, 18.178], [3.49, 7.385, 20.069], [1.554, 1.269, 19.734], [5.158, 7.596, 18.245], [3.494, 0.76, 23.833], [1.744, 3.531, 22.074], [-0.007, 3.204, 23.886], [8.679, 0.927, 19.806], [5.24, 0.811, 21.875], [3.493, 8.455, 23.89], [6.948, 4.879, 20.194], [1.743, 8.781, 22.076], [5.228, 10.194, 18.221], [5.244, 7.309, 23.473], [6.923, 10.172, 20.233], [3.481, 3.454, 17.992], [5.241, 2.056, 23.463], [9.522, 7.513, 15.08], [1.996, 4.959, 18.159], [-0.015, 0.763, 23.833], [5.169, 1.053, 19.753], [9.094, 7.407, 17.89], [1.811, 6.176, 19.808], [0.231, 9.376, 16.622], [-0.087, 7.429, 20.102], [3.354, 2.193, 19.724], [6.99, 6.014, 23.85], [8.742, 7.311, 23.472], [3.49, 3.203, 23.892], [3.493, 4.647, 22.367], [1.74, 0.808, 21.88], [10.196, 2.185, 19.414], [3.493, 6.013, 23.842], [1.682, 7.638, 18.328], [10.211, 7.661, 12.919], [5.709, 1.375, 15.794], [3.22, 8.867, 16.639], [7.401, 2.6, 16.7], [7.031, 5.619, 15.825], [0.025, 5.005, 16.328], [8.808, 9.224, 16.097], [5.152, 4.853, 18.128], [1.846, 3.696, 12.91], [3.643, 10.164, 20.261], [7.013, 8.646, 16.587], [4.736, 8.601, 14.183], [1.935, 0.424, 16.225], [5.211, 2.289, 18.113], [3.785, 4.048, 13.926], [9.905, 10.292, 13.022], [7.468, 3.752, 11.904], [5.277, 7.156, 15.818], [0.219, 3.925, 18.108], [1.647, 7.064, 16.017]]}, "notes_on_the_results": {"known_limit": "Where our DFT code holds a lanthanide's 4f shell in the core, it uses pslibrary's PAW files with an added f projector. That projector was set by agreement with VASP, so a repeat in VASP isn't wholly independent. "}, "run_times": ["melt and quench of 2 cells with the learned potential PET-MAD, 64 runs (164 atoms): 2,229 to 6,141 s each on 4 vCPUs (AMD EPYC, Intel Xeon).", "r²SCAN relaxation in our DFT code, 128 runs (164 atoms): 141 to 1,591 s each on 16 vCPUs (AMD EPYC, Intel Xeon).", "HSE06 single point in our DFT code, 4 runs (164 atoms): 401 to 1,098 s each on 16 vCPUs (AMD EPYC, Intel Xeon)."]}